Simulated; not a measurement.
{"formula": "Y5CoTe4", "space_group": "I4/m", "property": "magnetic ground state among collinear orders", "method": {"name": "r²SCAN+rVV10", "program": "dft", "known_error": "On insulators without a U in our tests, it told rightly whether a magnet has a net moment or is an antiferromagnet in 124 of 135, missed measured ordered moments by 0.4 μB on average, and gave an order to 9 of 22 that really have none. Its competing phases and elements may have used any of our builds. Put on one zero, their energies agreed within 0.13 meV per atom in nine of ten, but about one magnetic run in fifty ended in another state."}, "notes": ["The moments are spins alone, and a site's is that within a sphere whose radius is about 0.4 of its atom's shortest bond.", "A label such as Y2 counts that element's sites, in the structure's order.", "The values with spin–orbit coupling rest on a further run, with no atom moved and the spins started along c. All the others leave it out."], "caution": "Some of these results are doubtful; see the notes after them.", "values": {"magnetic_order": "antiferromagnetic", "kind_of_order_is_decided_in_this_method": true, "net_moment_μB_per_formula_unit": 0.0, "site_moments_μB": {"Y2": [0.16, -0.16], "Co": [0.98, -0.98]}, "with_spin_orbit": {"sizes_of_spin_moments_μB": {"Y": {"from": 0.0, "to": 0.16}, "Co": 0.97}}, "without_it_on_the_same_k_points": {"sizes_of_spin_moments_μB": {"Y": {"from": 0.0, "to": 0.16}, "Co": 0.98}}, "list_of_orders": [{"order": "the ground state's order (spins opposed in all of the Co–Co pairs at 6.10 Å and half at 7.48 Å)", "energy_meV_per_magnetic_atom": -93}, {"order": "spins opposed in none of the Co–Co pairs at 6.10 Å and all at 7.48 Å (0.7 μB on Co)", "energy_meV_per_magnetic_atom": -4.4}, {"order": "parallel spins on Co (0.6 μB on Co)", "energy_meV_per_magnetic_atom": 0}, {"order": "no moments", "energy_meV_per_magnetic_atom": 244}]}, "structure": {"cell": {"a": 9.651, "c": 6.088}, "sites": [["Y", "2a", 0, 0, 0], ["Y", "8h", 0.2475, 0.4113, 0], ["Co", "2b", 0, 0, 0.5], ["Te", "8h", 0.0902, 0.6911, 0]], "relaxed_in": "r²SCAN+rVV10", "starting_structure": "a calculated one from the Alexandria database"}, "ground_state": {"method": "r²SCAN+rVV10", "program": "dft", "energy_above_hull_meV_per_atom": 41}, "notes_on_the_results": {"notes": ["By their coarse meshes of k-points, the list's energies can be several meV off.", "Spins are opposed in all of the Co–Co pairs at 6.09 Å and in half at 7.47 Å. The spins form alternating (101) layers, 5.1 Å apart. The pairs that Te bridges at over 140° are Y–Te–Y at 6.09 Å (160°), all opposed; and Y–Te–Y at 6.55 Å (174°), half opposed.", "This is the lowest state found from nine collinear starts. The list's distances and energies, per Co, are from rougher runs with fewer k-points, on the structure relaxed from parallel spins. With the two compared states relaxed and with the full k-points, this state lies 100 meV per Co below the state whose large Co spins are parallel.", "The ground state's band edges weren't searched for again with spin–orbit coupling, so its gap with that may be too wide.", "Calculated moments can open a gap as narrow as this crystal's in one that is really a metal, as r²SCAN's do in TaSe₂, though a real gap may also be wider."]}}